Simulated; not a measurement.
{"formula": "Ba3Sc4O9", "space_group": "R-3m", "property": "surface energy and band edges", "of": {"face": "(0 1 -1 2)", "termination": "half a plane of BaO, with O at 0.57 Å beneath it as cut"}, "method": {"name": "r²SCAN on a slab, with HSE06 for the band edges that are marked so", "program": "dft", "known_error": "In our tests on ten faces, ionisation energies were on average 0.4 eV off in HSE06 and 0.8 in r²SCAN, and up to 1.1 and 1.7 too low (MgO), and seven faces' affinities 0.3 and 0.4 eV off on average, and up to 0.9 and 1.2; the surface energy is untested."}, "notes": ["The band edges are the crystal's own, and leave out the face's states in the gap.", "The cut leaves half of one plane on each side, and a face that ends in a whole plane can have very different values.", "The cut breaks 20.1 Ba–O (2.68 to 3.14 Å) and 6.0 Sc–O (2.06 to 2.07 Å) bonds per nm², for the two new faces together.", "The slab is bare and stoichiometric. A learned potential (PET-OMat) chose its cut and starting positions, from which r²SCAN relaxed it, with its middle held. A reconstruction may have been missed.", "The remaining notes are on the crystal's structure and ground state.", "The gap in r²SCAN is typically 20 to 30% too narrow, by our tests."], "caution": "Some of these results are doubtful; see the notes after them.", "values": {"surface_energy_J_per_m2": 0.94, "ionisation_energy_eV": 4.37, "electron_affinity_eV": 0.4, "ionisation_energy_hse06_eV": 5.01, "electron_affinity_hse06_eV": 0.06, "gap_at_face_eV": 3.66, "empty_surface_states_below_conduction_bottom_eV": 0.31, "tensile_surface_stress_averaged_over_directions_N_per_m": 1.2, "outer_atoms_move_out_from_slab_middle_A": {"O": 0.07, "Ba": -0.21}}, "structure": {"cell": {"a": 5.789, "c": 23.816}, "sites": [["Ba", "3a", 0, 0, 0], ["Ba", "6c", 0, 0, 0.4211], ["Sc", "6c", 0, 0, 0.1577], ["Sc", "6c", 0, 0, 0.2821], ["O", "9e", 0.5, 0, 0], ["O", "18h", 0.1614, 0.8386, 0.7769]], "relaxed_in": "r²SCAN", "starting_structure": "a calculated one, made by putting other elements into a structure from the Materials Project or the Crystallography Open Database and relaxing it with the learned potential PET-OMat", "slab": {"atoms": 160, "thickness_A": 23.1, "surface_cell": {"a": 5.79, "b": 17.23, "gamma": 90.0}}}, "ground_state": {"method": "r²SCAN", "program": "dft", "energy_above_hull_meV_per_atom": 0, "magnetic_order": "none"}, "notes_on_the_results": {"notes": ["The lowest of the face's empty states lies only 0.71 eV under the vacuum level, and so may reach well outside the face.", "Another cut of this face gives 0.94 J/m², as the mean of its two sides."]}, "run_times": {"this_property": ["The learned potential PET-OMat, first guess at the structure, which DFT may not use (16 atoms): 8 s on 4 vCPUs (AMD EPYC).", "The learned potential PET-OMat, screening and relaxations of candidate slabs, 4 runs: from 84 s (at most 128 atoms, 1 face) to 14 min (at most 128 atoms, 14 faces) on 16 vCPUs (AMD EPYC), summing to 22 min.", "r²SCAN single point, 13 runs (cell with vacuum): from 10 s (48 atoms, 16 k-points) to 2.6 min (160 atoms, 8 k-points) on 16 vCPUs (AMD EPYC), summing to 13 min.", "r²SCAN single point, 7 runs: from 9 s (16 atoms, 4×4×4 k-mesh) to 38 s (48 atoms, 6 k-points, cell with vacuum) on 4 vCPUs (AMD EPYC), summing to 2.4 min.", "r²SCAN relaxation in a fixed cell, 10 runs (cell with vacuum): from 12 s (32 atoms, 9 k-points, 7 steps) to 91 s (144 atoms, 3 k-points, 9 steps) on 16 vCPUs (AMD EPYC), summing to 8.3 min.", "r²SCAN single point with band energies, 5 runs (cell with vacuum): from 21 s (48 atoms, 16 k-points, bands at 12 k-points) to 4.5 min (160 atoms, 8 k-points, bands at 18 k-points) on 16 vCPUs (AMD EPYC), summing to 13 min.", "r²SCAN single point with band energies, 2 runs (16 atoms, bands at 1 k-point): 6 s (25 k-points) and 7 s (36 k-points) on 4 vCPUs (AMD EPYC).", "HSE06 single point with band energies (16 atoms, 25 k-points, bands at 4 k-points): 15 s on 16 vCPUs (AMD EPYC).", "HSE06 single point, 2 runs (cell with vacuum): 1.8 min (32 atoms, 9 k-points) and 11 min (48 atoms, 6 k-points) on 16 vCPUs (AMD EPYC).", "HSE06 single point, 3 runs (96 atoms, 3 k-points, cell with vacuum): 68 to 82 min each on 32 vCPUs (AMD EPYC), summing to 3.6 h.", "Together these used 135 vCPU-hours.", "These runs were for 5 cuts of its faces together."]}}